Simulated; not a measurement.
{"formula": "Li3TcH6", "space_group": "Pnnm", "property": "relaxed structure and formation energy", "method": {"name": "r²SCAN", "program": "dft", "known_error": "On compounds other than oxides and halides in our tests, it missed measured formation enthalpies by 0.06 eV per atom and volumes by 1.6% on average. Its competing phases and elements may have used any of our builds. Put on one zero, their energies agreed within 0.13 meV per atom in nine of ten, but about one magnetic run in fifty ended in another state."}, "notes": ["A learned potential took the relaxation's first steps, and DFT finished it. No distortion of lower symmetry was looked for, except any that an order of spins or orbitals brings, so the crystal may be unstable against one.", "The hull is built from a list of measured and predicted phases of these elements, in the same method. Most of those were relaxed by a learned potential and then loosely by DFT, which in a few left the potential's cell as it was.", "In our tests the cohesive energies of 22 transition metals missed by 0.4 eV per atom on average, and a compound carries its elements' errors in proportion.", "The density takes Tc's mass number as 98.", "The formation energy leaves out zero-point energy, which matters with so much hydrogen.", "A label such as Li1 counts that element's sites, in the structure's order.", "The formation energy is relative to bcc Li, hcp Tc and H₂ molecules.", "Our list of phases has no other structure of this formula, so none was compared.", "Technetium has no stable isotope, so this crystal is radioactive."], "caution": "Some of these results are doubtful; see the notes after them.", "structure": {"cell": {"a": 5.358, "b": 8.652, "c": 3.122}, "sites": [["Li", "2a", 0, 0, 0], ["Li", "4g", 0.3478, 0.2367, 0], ["Tc", "2c", 0, 0.5, 0], ["H", "4g", 0.0254, 0.2958, 0], ["H", "4g", 0.3073, 0.5765, 0], ["H", "4g", 0.356, 0.9337, 0]], "relaxed_in": "r²SCAN", "before_relaxation": {"source": "a calculated one from the Alexandria database", "space_group": "Pnnm", "cell": {"a": 5.332, "b": 8.633, "c": 3.105}, "sites": [["Li", "2a", 0, 0, 0], ["Li", "4g", 0.3482, 0.2421, 0], ["Tc", "2c", 0, 0.5, 0], ["H", "4g", 0.0237, 0.2942, 0], ["H", "4g", 0.3094, 0.5797, 0], ["H", "4g", 0.3525, 0.9297, 0]]}}, "values": {"formation_energy_eV_per_atom": -0.309, "energy_above_hull_meV_per_atom": 39, "cohesive_energy_eV_per_atom": 2.81, "band_gap_eV": 0.0, "states_at_fermi_level_per_eV_per_atom": 0.11, "unenhanced_sommerfeld_coefficient_mJ_per_K2_per_mol_of_atoms": 0.25, "density_g_per_cm3": 2.86, "volume_Å3_per_atom": 7.24, "magnetic_order": "none", "dimensions_of_bonding": 3, "is_polar": false, "nearest_neighbours_Å": {"Tc–H": 1.77, "Li–H": 1.8}, "neighbours": {"Li1": "6 H (4 at 1.98 and 2 at 1.99 Å)", "Li2": "7 H (3 at 1.80 to 1.85 and 4 at 2.17 to 2.46 Å)", "Tc": "8 H (4 at 1.77 and 4 at 1.83 Å) [TcH₈ cube]", "H1": "1 Tc at 1.77 Å and 3 Li (1 at 1.80 and 2 at 1.85 Å)", "H2": "1 Tc at 1.77 Å and 5 Li (2 at 1.98, 2 at 2.25 and 1 at 2.46 Å)", "H3": "2 Tc at 1.83 Å and 2 Li at 1.99 and 2.17 Å"}, "shortest_distances_of_other_pairs_Å": {"Li–Tc": 2.7, "Li–Li": 2.77, "Tc–Tc": 3.12}, "lowest_mixture_of_other_formulas": [{"formula": "Li3TcH8", "space_group": "Cm", "share_of_atoms": 0.618, "formation_energy_eV_per_atom": -0.323, "structure_is_by_analogy": true}, {"formula": "Li4TcH5", "space_group": "I4/m", "share_of_atoms": 0.364, "formation_energy_eV_per_atom": -0.403, "structure_is_from": "Alexandria"}, {"formula": "Tc2H", "space_group": "P-3m1", "share_of_atoms": 0.018, "formation_energy_eV_per_atom": -0.092, "structure_is_from": "our own calculations"}], "energy_above_that_mixture_meV_per_atom": 39}, "notes_on_the_results": {"notes": ["The states at the Fermi level are averaged over about 0.1 eV. Its bands overlap so little that this average may be what gives it most of them, so they and the Sommerfeld coefficient are only rough.", "Through its 6 H, Li1 shares edges with 4 Li and 4 Tc, and corners with 10 Li (Li–H–Li 80 to 161°). Through its 7 H, Li2 shares faces with 2 Tc, edges with 7 Li, and corners with 5 Li and 2 Tc. Through its 8 H, Tc shares faces with 4 Li, edges with 4 Li and 2 Tc, and corners with 4 Li.", "The relaxed crystal is itself among the listed phases, one from Alexandria.", "The relaxation ended with a net 0.15 μB in its cell of 20 atoms, which counts as only a trace, so the final run had no spin.", "It has no gap, as the valence and conduction bands overlap, by at least 0.03 eV.", "Its bands, in r²SCAN, touch or overlap only slightly, and that functional can close a real gap."]}, "run_times": {"relaxation_and_ground_state": ["The learned potential PET-MAD, first guess at the structure, which DFT may not use (20 atoms): 16 s on 4 vCPUs (AMD EPYC).", "r²SCAN single point, 2 runs (20 atoms): 7 s (60 k-points, spin-polarised) and 11 s (240 k-points, light settings) on 4 vCPUs (Intel Xeon).", "r²SCAN single point, 2 runs (20 atoms): 6 s (616 k-points) and 9 s (240 k-points, spin-polarised, light settings) on 16 vCPUs.", "r²SCAN relaxation (20 atoms, 240 k-points, spin-polarised, 9 steps): 21 s on 16 vCPUs (Intel Xeon).", "r²SCAN single point with band energies, 4 runs (20 atoms, 324 k-points): from 4 s (bands at 20 k-points) to 9 s (bands at 872 k-points) on 16 vCPUs, summing to 26 s.", "Together these used 19 vCPU-minutes."]}}